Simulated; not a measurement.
{"title": "The residual resistivity of Mo (bcc) with Cl on sites of Mo, 3.0 for each 100 of all its sites", "composition, at.%": {"Mo": 97.0, "Cl": 3.0}, "the perfect crystal": "Mo (bcc), Im-3m (229)", "series": ["The residual resistivity of Mo (bcc) with Cl on sites of Mo", "The residual resistivity of Mo (bcc) with defects, about 3 for each 100 of all the crystal's sites", "The residual resistivity of metals with Cl on sites of the host, about 3 for each 100 of all the crystal's sites"], "method": "The Kubo–Greenwood formula, summed by our own script on the levels and velocities of plane-wave PAW DFT in VASP 6.6.1, in r²SCAN, PBEsol and LDA, all on structures that PBEsol relaxed at 400 eV on 2×2×2 k-points. Each method has one self-consistent run on each cell, on 8 other inequivalent k-points, at 400 eV, with a Gaussian smearing of 0.1 eV and the PBE PAW datasets Cl and Mo. The runs have no spin, and no moments were tried. A periodic cell conducts perfectly by itself, so each one's conductivity, as a mean over directions, was summed with an added scattering rate η of 0.1 to 0.5 eV (a Lorentzian's half width), and fitted to 1/(ρ + aη) + cη. The result is the cells' mean ρ, and the extrapolation is our own. The atoms are at rest, so it leaves out phonons, as well as grain boundaries, surfaces, spin–orbit coupling and localisation beyond the cell.", "structures found by": "Three supercells of different shapes each had 200 Mo sites. In each, 6 random Mo atoms were replaced by Cl. Each cell was shaken and relaxed on the learned potential PET-MAD, and PBEsol then relaxed its atoms and its cell. The disorder is frozen in, and wasn't annealed. We didn't calculate whether the crystal would hold so much, or would hold it in this form, so a real film may instead have other defects, clusters or a second phase.", "our tests": "We compared about 680 of our results with about 3 defects for each 100 sites, in PBEsol, with the dilute limit by another method and program, which they needn't match exactly. In hosts with ample carriers, about 530 defects with no spin gave a median of 0.99 times that limit, with four fifths between 0.78 and 1.22 times, and all between 0.3 and 2.5. Another 70 weak scatterers, whose limit is under 5 µΩ·cm, gave 0.8 to 2.3 times, and 34 that were run with spin 0.2 to 1.9. In semimetals and other hosts with few carriers, 46 gave 0.1 to 3.3 times. That leaves out the cases that we call unresolved and ten whose guests lay in another place, and no larger amount was compared. The functionals share these errors, so their spread is no bound on them.", "lab check": "This method narrowly passed its lab check on crystals. r²SCAN (or PBEsol, for three with moments) was off by a factor of 1.32 on average, where our limit for passing is 1.35, against the measured residual resistivities of 21 crystals with 2 to 26% of vacancies or solutes. It gave 0.6 to 1.3 times the measured value, but 3.5 times for one nitride whose perfect crystal is unstable. It put in the right order all ten pairs that differ only in amount, and whose measured values differ by over 20%. None had interstitials or exchanged atoms, and none was of NiAl, TiN, Ru, Mo, Rh or Ir.", "results": {"r²SCAN": {"the residual resistivity, in µΩ·cm": 29.5, "the same from each cell alone, µΩ·cm": [31.9, 28.0, 28.6], "the same from η of 0.2 to 0.6 eV, µΩ·cm": 31.1, "the same for the perfect crystal, which should give zero, µΩ·cm": 0.1, "states at the Fermi level, per eV and atom": 0.55, "the perfect crystal's states there": 0.52}, "PBEsol": {"the residual resistivity, in µΩ·cm": 27.7, "the same from each cell alone, µΩ·cm": [30.1, 26.3, 26.9], "the same from η of 0.2 to 0.6 eV, µΩ·cm": 29.4, "the same for the perfect crystal, which should give zero, µΩ·cm": 0.1, "states at the Fermi level, per eV and atom": 0.59, "the perfect crystal's states there": 0.57}, "LDA": {"the residual resistivity, in µΩ·cm": 27.3, "the same from each cell alone, µΩ·cm": [29.4, 25.7, 26.7], "the same from η of 0.2 to 0.6 eV, µΩ·cm": 28.9, "the same for the perfect crystal, which should give zero, µΩ·cm": 0.1, "states at the Fermi level, per eV and atom": 0.6, "the perfect crystal's states there": 0.57}}, "the methods' range, as % of their mean": 8, "the resistivity over the number of defects for each 100 of all the sites, µΩ·cm": {"r²SCAN": 9.8, "PBEsol": 9.2, "LDA": 9.1}, "each element's rough share of the states at the Fermi level within the atoms' spheres, in r²SCAN, %": {"Mo": 99, "Cl": 1}, "the relaxed cells, in PBEsol": {"density, g/cm³": 10.3, "the perfect crystal's density, g/cm³": 10.5, "swelling over the perfect crystal with as many sites, % by volume (unsure by 0.5 points or more)": -0.1, "the largest principal strain of any cell against the perfect crystal, at equal volumes, % (unsure by up to 2 points)": 0.1, "rms move of the atoms from their sites, Å": 0.08, "shortest and typical distance from an atom of the first element to the nearest of the second, Å": {"Cl–Cl": [2.72, 5.06], "Cl–Mo": [2.34, 2.46], "Mo–Mo": [2.61, 2.67]}}, "the first cell": {"vectors, Å": [[-3.121, -6.238, -12.484], [3.122, -12.479, 6.244], [-14.053, -1.56, 4.684]], "atoms, Å": [["Cl", -7.83, -10.91, -4.32], ["Cl", -9.38, -15.94, -0.02], ["Cl", -4.37, -10.89, 1.55], ["Cl", -12.47, -6.62, 3.13], ["Cl", -10.01, -3.17, 3.16], ["Cl", -7.87, -2.24, 1.65], ["Mo", -9.35, -18.66, -3.13], ["Mo", -7.79, -17.19, -4.68], ["Mo", -6.24, -15.6, -6.25], ["Mo", -6.23, -18.71, -3.12], ["Mo", -4.68, -17.14, -4.68], ["Mo", -3.12, -15.59, -6.24], ["Mo", -1.57, -14.03, -7.8], ["Mo", -1.56, -17.15, -4.68], ["Mo", -14.04, -14.03, -4.68], ["Mo", -12.5, -12.48, -6.23], ["Mo", -14.04, -17.15, -1.56], ["Mo", -12.48, -15.59, -3.12], ["Mo", -10.93, -14.03, -4.7], ["Mo", -9.39, -12.47, -6.24], ["Mo", -7.78, -10.9, -7.78], ["Mo", -6.24, -9.35, -9.36], ["Mo", -4.66, -7.8, -10.93], ["Mo", -12.49, -18.71, 0.01], ["Mo", -10.9, -17.16, -1.56], ["Mo", -9.37, -15.56, -3.17], ["Mo", -7.79, -14.08, -4.71], ["Mo", -6.23, -12.49, -6.24], ["Mo", -4.68, -10.92, -7.8], ["Mo", -3.13, -9.35, -9.35], ["Mo", -7.81, -17.12, -1.56], ["Mo", -6.24, -15.58, -3.13], ["Mo", -4.68, -14.02, -4.69], ["Mo", -3.1, -12.47, -6.25], ["Mo", -1.55, -10.91, -7.8], ["Mo", -4.7, -17.16, -1.58], ["Mo", -3.12, -15.58, -3.13], ["Mo", -1.56, -14.03, -4.68], ["Mo", 0.0, -15.59, -3.12], ["Mo", -15.62, -9.36, -6.23], ["Mo", -14.05, -7.78, -7.79], ["Mo", -14.05, -10.91, -4.67], ["Mo", -12.48, -9.37, -6.2], ["Mo", -10.9, -7.78, -7.76], ["Mo", -14.06, -14.03, -1.56], ["Mo", -12.47, -12.49, -3.1], ["Mo", -10.96, -10.92, -4.68], ["Mo", -9.38, -9.35, -6.24], ["Mo", -7.79, -7.79, -7.8], ["Mo", -6.23, -6.22, -9.36], ["Mo", -12.54, -15.57, 0.01], ["Mo", -10.93, -14.05, -1.57], ["Mo", -9.35, -12.47, -3.12], ["Mo", -6.23, -9.33, -6.24], ["Mo", -4.69, -7.8, -7.8], ["Mo", -3.11, -6.23, -9.37], ["Mo", -10.92, -17.15, 1.54], ["Mo", -7.78, -14.02, -1.56], ["Mo", -6.27, -12.47, -3.14], ["Mo", -4.63, -10.9, -4.71], ["Mo", -3.11, -9.35, -6.24], ["Mo", -1.56, -7.78, -7.79], ["Mo", -7.82, -17.14, 1.55], ["Mo", -6.21, -15.59, -0.01], ["Mo", -4.67, -14.03, -1.57], ["Mo", -3.13, -12.47, -3.12], ["Mo", -1.56, -10.9, -4.68], ["Mo", -3.11, -15.58, 0.0], ["Mo", -1.57, -14.03, -1.56], ["Mo", -0.02, -12.46, -3.12], ["Mo", 0.0, -15.59, 0.0], ["Mo", -14.06, -7.8, -4.67], ["Mo", -12.49, -6.34, -6.24], ["Mo", -14.04, -10.91, -1.56], ["Mo", -12.48, -9.36, -3.12], ["Mo", -10.91, -7.8, -4.66], ["Mo", -9.39, -6.24, -6.26], ["Mo", -12.48, -12.48, 0.0], ["Mo", -10.92, -10.92, -1.55], ["Mo", -9.35, -9.36, -3.13], ["Mo", -7.8, -7.74, -4.71], ["Mo", -6.25, -6.21, -6.25], ["Mo", -4.69, -4.67, -7.8], ["Mo", -12.49, -15.59, 3.13], ["Mo", -10.94, -14.04, 1.57], ["Mo", -9.37, -12.49, 0.01], ["Mo", -7.79, -10.92, -1.46], ["Mo", -6.26, -9.36, -3.15], ["Mo", -4.68, -7.79, -4.69], ["Mo", -3.12, -6.23, -6.24], ["Mo", -9.37, -15.56, 3.16], ["Mo", -7.79, -14.03, 1.56], ["Mo", -6.24, -12.49, 0.0], ["Mo", -4.7, -10.91, -1.62], ["Mo", -3.12, -9.34, -3.11], ["Mo", -1.56, -7.78, -4.67], ["Mo", -6.26, -15.6, 3.11], ["Mo", -4.69, -14.07, 1.55], ["Mo", -3.13, -12.45, 0.0], ["Mo", -1.56, -10.91, -1.56], ["Mo", 0.0, -9.36, -3.13], ["Mo", -1.56, -14.03, 1.56], ["Mo", 0.01, -12.47, -0.01], ["Mo", 1.57, -14.04, 1.57], ["Mo", -15.62, -6.23, -3.12], ["Mo", -14.05, -7.79, -1.56], ["Mo", -12.49, -6.23, -3.12], ["Mo", -12.49, -9.35, 0.0], ["Mo", -10.91, -7.79, -1.55], ["Mo", -9.37, -6.23, -3.13], ["Mo", -7.8, -4.67, -4.69], ["Mo", -12.48, -12.49, 3.11], ["Mo", -10.91, -10.92, 1.56], ["Mo", -9.37, -9.36, 0.0], ["Mo", -7.79, -7.8, -1.55], ["Mo", -6.24, -6.23, -3.11], ["Mo", -4.68, -4.67, -4.68], ["Mo", -10.93, -14.03, 4.69], ["Mo", -9.37, -12.48, 3.12], ["Mo", -7.8, -10.92, 1.58], ["Mo", -6.23, -9.32, 0.0], ["Mo", -4.68, -7.8, -1.57], ["Mo", -3.12, -6.23, -3.12], ["Mo", -1.56, -4.67, -4.68], ["Mo", -9.38, -15.6, 6.23], ["Mo", -7.79, -14.01, 4.67], ["Mo", -6.26, -12.49, 3.1], ["Mo", -3.13, -9.36, 0.01], ["Mo", -1.57, -7.79, -1.56], ["Mo", -4.67, -13.98, 4.63], ["Mo", -3.14, -12.45, 3.09], ["Mo", -1.47, -10.9, 1.57], ["Mo", 0.0, -9.34, 0.0], ["Mo", -1.57, -14.02, 4.68], ["Mo", 0.0, -12.47, 3.13], ["Mo", -12.48, -12.48, 6.24], ["Mo", -14.06, -4.67, -1.58], ["Mo", -14.04, -7.78, 1.58], ["Mo", -12.5, -6.21, -0.04], ["Mo", -10.93, -4.67, -1.58], ["Mo", -12.5, -9.46, 3.12], ["Mo", -10.94, -7.78, 1.56], ["Mo", -9.38, -6.25, -0.01], ["Mo", -7.81, -4.68, -1.58], ["Mo", -6.25, -3.11, -3.12], ["Mo", -10.92, -10.91, 4.69], ["Mo", -9.37, -9.36, 3.11], ["Mo", -7.79, -7.82, 1.56], ["Mo", -6.26, -6.2, 0.01], ["Mo", -4.69, -4.66, -1.56], ["Mo", -3.14, -3.1, -3.12], ["Mo", -10.94, -14.02, 7.8], ["Mo", -9.37, -12.47, 6.25], ["Mo", -7.79, -10.92, 4.69], ["Mo", -6.23, -9.35, 3.13], ["Mo", -4.7, -7.73, 1.56], ["Mo", -3.12, -6.23, 0.01], ["Mo", -1.61, -4.65, -1.56], ["Mo", -7.84, -13.99, 7.77], ["Mo", -6.26, -12.48, 6.23], ["Mo", -4.7, -10.91, 4.73], ["Mo", -3.13, -9.36, 3.11], ["Mo", -1.56, -7.78, 1.57], ["Mo", 0.02, -6.21, -0.01], ["Mo", -3.11, -12.47, 6.23], ["Mo", -1.57, -10.92, 4.69], ["Mo", 0.01, -9.34, 3.12], ["Mo", 0.02, -12.46, 6.24], ["Mo", 1.56, -10.91, 4.68], ["Mo", -14.07, -4.68, 1.54], ["Mo", -10.92, -4.71, 1.52], ["Mo", -9.37, -3.12, -0.09], ["Mo", -12.49, -9.35, 6.25], ["Mo", -10.92, -7.78, 4.68], ["Mo", -9.28, -6.26, 3.13], ["Mo", -7.81, -4.77, 1.57], ["Mo", -6.26, -3.07, -0.01], ["Mo", -10.92, -10.91, 7.81], ["Mo", -9.36, -9.36, 6.24], ["Mo", -7.77, -7.81, 4.69], ["Mo", -6.24, -6.22, 3.13], ["Mo", -4.67, -4.66, 1.57], ["Mo", -3.14, -3.11, 0.01], ["Mo", -1.57, -1.55, -1.56], ["Mo", -9.39, -12.47, 9.37], ["Mo", -7.8, -10.92, 7.81], ["Mo", -6.25, -9.36, 6.25], ["Mo", -4.68, -7.78, 4.68], ["Mo", -3.12, -6.23, 3.12], ["Mo", -1.55, -4.67, 1.56], ["Mo", -0.02, -3.11, 0.01], ["Mo", -1.57, -7.79, 4.69], ["Mo", -0.01, -6.23, 3.12], ["Mo", -12.6, -3.11, 3.12], ["Mo", -12.5, -6.22, 6.3], ["Mo", -10.91, -4.7, 4.73], ["Mo", -7.79, -4.69, 4.72], ["Mo", -6.21, -3.12, 3.15], ["Mo", -4.63, -1.51, 1.55], ["Mo", 0.0, -18.7, -6.24]]}, "run_times": ["relaxations with the learned potential PET-MAD, and not DFT, 4 runs (200 atoms): 41 to 124 s each on 4 vCPUs (AMD EPYC, Intel Xeon).", "PBEsol relaxation, in VASP, 10 runs (200 atoms): 509 to 6,185 s each on 32 vCPUs (AMD EPYC, Intel Xeon).", "r²SCAN single point with optical matrix elements, in VASP, 6 runs (200 atoms): 2,181 to 5,984 s each on 32 vCPUs (AMD EPYC, Intel Xeon).", "PBEsol single point with optical matrix elements, in VASP, 6 runs (200 atoms): 1,168 to 2,562 s each on 32 vCPUs (AMD EPYC).", "LDA single point with optical matrix elements, in VASP, 6 runs (200 atoms): 1,130 to 3,209 s each on 32 vCPUs (AMD EPYC)."]}